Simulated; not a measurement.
{"formula": "SrAgAuZn", "space_group": "R3m", "property": "electric field gradients and quadrupole couplings", "method": {"name": "r²SCAN", "program": "dft", "known_error": "These runs use's own PAW data, which differ from the ground state's."}, "notes": ["The gradients are for atoms at rest. Vzz is the tensor's principal value of largest size. A coupling is the size of eQVzz/h, for the isotope's tabulated quadrupole moment Q (Stone, IAEA, INDC(NDS)-0833, 2021).", "Spin–orbit coupling is left out, which can move the gradients at and beside Au. In our tests it moved some heavy elements' by next to nothing, and Bi's in Bi₂Se₃ by over half."], "caution": "Some of these results are doubtful; see the notes after them.", "structure": {"cell": {"a": 4.544, "c": 15.947}, "sites": [["Sr", "3a", 0, 0, 0], ["Ag", "3a", 0, 0, 0.2012], ["Au", "3a", 0, 0, 0.796], ["Zn", "3a", 0, 0, 0.4926]], "relaxed_in": "r²SCAN", "starting_structure": "a calculated one from the Alexandria database"}, "values": {"sites": {"Sr": {"Vzz_1e21_V_per_m2": -4.42, "asymmetry": 0.0, "isotope": "87Sr", "quadrupole_coupling_size_MHz": 32.6, "highest_NQR_line_MHz": 5.44}, "Ag": {"Vzz_1e21_V_per_m2": 10.1, "asymmetry": 0.0}, "Au": {"Vzz_1e21_V_per_m2": 23.8, "asymmetry": 0.0, "Vzz_axis": "along c", "isotope": "197Au", "quadrupole_coupling_size_MHz": 315, "highest_NQR_line_MHz": 157}, "Zn": {"Vzz_1e21_V_per_m2": 7.16, "asymmetry": 0.0, "isotope": "67Zn", "quadrupole_coupling_size_MHz": 21.1, "highest_NQR_line_MHz": 6.34}}}, "ground_state": {"method": "r²SCAN", "program": "dft", "energy_above_hull_meV_per_atom": 47, "magnetic_order": "none"}, "notes_on_the_results": {"notes": ["By Löwdin's projections in the DFT code, Au's d orbitals hold 9.75 electrons, and dxy + dx²−y² − (dxz + dyz)/2 − dz² is −0.01, with z along the axis of Vzz. These counts move charge from anions to cations, so they compare only between sites with like neighbours, and to about 0.03 electron. A positive imbalance makes Vzz more positive, but uneven p orbitals, which aren't counted, often outweigh it.", "The gradient at Au is less sure than the known error says. Those of linear gold(I) were 11 to 38% too small, and those of square-planar gold(III) up to 1.9 mm/s off, most of all where the measured one is near zero.", "At Sr, Ag and Zn, a coarser mesh of k-points may change the gradient by up to a quarter, or by 0.04 × 10²¹ V/m² where it is small."]}, "run_times": {"this_property": ["r²SCAN single point with electric field gradients (4 atoms, 12,348 k-points): 4.2 min on 4 vCPUs (Intel Xeon).", "r²SCAN single point with electric field gradients on a coarser k-mesh as a check (4 atoms, 5,324 k-points): 63 s on 4 vCPUs (Intel Xeon).", "r²SCAN single point (4 atoms, 2,560 k-points): 62 s on 4 vCPUs (Intel Xeon).", "Together these used 25 vCPU-minutes."]}}